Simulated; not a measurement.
{"formula": "TiAsTe", "space_group": "Immm", "property": "Raman spectrum", "method": {"name": "harmonic modes at Γ, from force constants by perturbation theory in r²SCAN", "program": "The DFT code, with our own scripts for the modes and their symmetries", "known_error": "In our tests on 8 metals, half of 23 measured Raman lines were met within 2.1%, but three were 13 to 15% off."}, "notes": ["Only a few kinds of bond are examined in naming a mode's motion, so it may also stretch others.", "The lines' areas aren't calculated.", "The k-points can move a metal's low modes far: in our tests a denser mesh raised one by half in one metal, and made a large imaginary one real in another.", "The values leave out spin–orbit coupling."], "caution": "Some of these results are doubtful; see the notes after them.", "structure": {"cell": {"a": 3.597, "b": 5.266, "c": 12.853}, "sites": [["Ti", "4i", 0, 0, 0.3823], ["As", "4g", 0, 0.2469, 0], ["Te", "4j", 0.5, 0, 0.2107]], "relaxed_in": "r²SCAN", "starting_structure": "a measured one from the Crystallography Open Database"}, "values": {"lines_allowed_by_symmetry": 9, "strongest_line_cm-1": null, "strongest_line_percent_of_area": null, "strongest_line_efficiency_1e-9_per_cm_per_sr": null, "total_efficiency_1e-9_per_cm_per_sr": null, "lines": [{"frequency_cm-1": 112, "symmetry": "B2g", "kinetic_energy_and_motion": "Te 97%"}, {"frequency_cm-1": 124, "symmetry": "Ag", "kinetic_energy_and_motion": "Te 91%"}, {"frequency_cm-1": 141, "symmetry": "B1g", "kinetic_energy_and_motion": "As 100%; stretches Ti–As"}, {"frequency_cm-1": 145, "symmetry": "B3g", "kinetic_energy_and_motion": "As 98%"}, {"frequency_cm-1": 160, "symmetry": "B3g", "kinetic_energy_and_motion": "Te 92%"}, {"frequency_cm-1": 202, "symmetry": "Ag", "kinetic_energy_and_motion": "As 91%; stretches As–As"}, {"frequency_cm-1": 213, "symmetry": "B2g", "kinetic_energy_and_motion": "Ti 97%; stretches Ti–As"}, {"frequency_cm-1": 232, "symmetry": "B3g", "kinetic_energy_and_motion": "Ti 91%; stretches Ti–As"}, {"frequency_cm-1": 295, "symmetry": "Ag", "kinetic_energy_and_motion": "Ti 96%; stretches Ti–As"}], "optical_modes_by_where_symmetry_allows_them": {"Raman": "3Ag + B1g + 2B2g + 3B3g", "infrared": "2B1u + 2B2u + 2B3u"}}, "ground_state": {"method": "r²SCAN", "program": "dft", "energy_above_hull_meV_per_atom": 14, "magnetic_order": "none"}, "notes_on_the_results": {"notes": ["In r²SCAN the crystal has no gap, so any laser would be in resonance.", "A separate calculation of its harmonic spectrum, by frozen waves, found no imaginary mode at its own wavevectors."]}, "run_times": {"this_property": ["r²SCAN DFPT Γ-point phonons with their ground state (6 atoms, 768 k-points): 8.2 min on 16 vCPUs (AMD EPYC)."]}}